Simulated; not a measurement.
{"formula": "Pa2GeAs3", "space_group": "P-4m2", "property": "plasma frequency and Fermi velocity", "method": {"name": "r²SCAN", "program": "The DFT code and BoltzTraP2 26.3.1", "known_error": "In our tests on 28 metals, its plasma frequencies missed the measured ones by 13% in the median and were mostly too high, most of all in the magnets Fe and FeSn, at 1.7 and 2.6 times the measured."}, "notes": ["BoltzTraP2 interpolated the bands from 369 irreducible k-points. The sums over the Fermi surface are at 300 K, without spin–orbit coupling. The plasma frequency is Drude's, unscreened. All electrons are taken to have one mean free path λ, which isn't calculated. Correlations that make electrons heavier are left out.", "In reality an actinide's 5f bands are much changed by spin–orbit coupling and by correlation, which are left out, so these figures are only a rough guide wherever those bands reach the Fermi level.", "The remaining notes are on the crystal's structure and ground state.", "Few compounds of Pa have been made, so a missing competing phase is likelier than usual.", "DFT can miss strong correlation in the 5f bands of protactinium, so the real states at the Fermi level may be quite different."], "values": {"plasma_frequency_eV": 3.36, "rms_fermi_velocity_1e5_m_per_s": 4.35, "resistivity_times_mean_free_path_1e-16_ohm_m2": 20.9, "lowest_plasma_frequency_eV": 1.92, "highest_plasma_frequency_eV": 3.89, "resistivity_times_mean_free_path_along_best_axis_1e-16_ohm_m2": 15.9, "resistivity_times_mean_free_path_along_worst_axis_1e-16_ohm_m2": 55.8}, "structure": {"cell": {"a": 3.99, "c": 8.223}, "sites": [["Pa", "2g", 0, 0.5, 0.2826], ["Ge", "1a", 0, 0, 0], ["As", "1b", 0.5, 0.5, 0], ["As", "2g", 0, 0.5, 0.6396]], "relaxed_in": "r²SCAN", "starting_structure": "a calculated one from the Alexandria database"}, "ground_state": {"method": "r²SCAN", "program": "dft", "energy_above_hull_meV_per_atom": 0, "magnetic_order": "none"}, "notes_on_the_results": {"notes": ["The plasma frequency is 3.89 eV in the ab plane and 1.92 along c, with a root mean square of 3.36. On their own k-mesh, these sums have 0.50 states per eV and atom at the Fermi level.", "The resistivity times λ is 15.9 × 10⁻¹⁶ Ω m² in the ab plane and 55.8 along c, with a harmonic mean of 20.9."]}, "run_times": {"this_property": ["r²SCAN single point with band energies, 2 runs (6 atoms, 384 k-points): 8 s (bands at 65 k-points) and 11 s (bands at 164 k-points) on 4 vCPUs (AMD EPYC).", "r²SCAN single point with band energies, 3 runs (6 atoms, 384 k-points): from 11 s (bands at 369 k-points) to 16 s (bands at 320 k-points) on 16 vCPUs (Intel Xeon), summing to 39 s.", "BoltzTraP2, band interpolation and Boltzmann transport, 3 runs (6 atoms, 5 bands): from 3 s (65 irreducible k-points) to 5 s (369 irreducible k-points) on 4 vCPUs (Intel Xeon), summing to 12 s.", "Together these used 12 vCPU-minutes."]}}